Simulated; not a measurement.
{"formula": "ScNiAl4", "space_group": "Cmcm", "property": "plasma frequency and Fermi velocity", "method": {"name": "r²SCAN", "program": "The DFT code and BoltzTraP2 26.3.1", "known_error": "In our tests on 28 metals, its plasma frequencies missed the measured ones by 13% in the median and were mostly too high, most of all in the magnets Fe and FeSn, at 1.7 and 2.6 times the measured."}, "notes": ["BoltzTraP2 interpolated the bands from 1265 irreducible k-points. The sums over the Fermi surface are at 300 K, without spin–orbit coupling. The plasma frequency is Drude's, unscreened. All electrons are taken to have one mean free path λ, which isn't calculated. Correlations that make electrons heavier are left out."], "structure": {"cell": {"a": 3.955, "b": 14.855, "c": 6.54}, "sites": [["Sc", "4c", 0, 0.378, 0.25], ["Ni", "4c", 0, 0.728, 0.25], ["Al", "4a", 0, 0, 0], ["Al", "4c", 0, 0.5728, 0.25], ["Al", "8f", 0, 0.1862, 0.0514]], "relaxed_in": "r²SCAN", "starting_structure": "a calculated one from the Alexandria database"}, "values": {"plasma_frequency_eV": 4.24, "rms_fermi_velocity_1e5_m_per_s": 5.69, "resistivity_times_mean_free_path_1e-16_ohm_m2": 16.8, "lowest_plasma_frequency_eV": 2.58, "highest_plasma_frequency_eV": 5.18, "resistivity_times_mean_free_path_along_best_axis_1e-16_ohm_m2": 11.7, "resistivity_times_mean_free_path_along_worst_axis_1e-16_ohm_m2": 39.7}, "ground_state": {"method": "r²SCAN", "program": "dft", "energy_above_hull_meV_per_atom": 32, "magnetic_order": "none"}, "notes_on_the_results": {"notes": ["The plasma frequency is 5.18 eV along a, 4.53 along c and 2.58 along b, with a root mean square of 4.24. On their own k-mesh, these sums have 0.34 states per eV and atom at the Fermi level.", "The resistivity times λ is 11.7 × 10⁻¹⁶ Ω m² along a, 14.6 along c and 39.7 along b, with a harmonic mean of 16.8."]}, "run_times": {"this_property": ["r²SCAN single point with band energies, 7 runs (12 atoms, 240 k-points): from 7 s (bands at 83 k-points) to 22 s (bands at 1,265 k-points) on 16 vCPUs (AMD EPYC), summing to 89 s.", "BoltzTraP2, band interpolation and Boltzmann transport, 4 runs (12 atoms, 7 bands): from 5 s (83 irreducible k-points) to 10 s (1,265 irreducible k-points) on 4 vCPUs (AMD EPYC), summing to 26 s.", "Together these used 25 vCPU-minutes."]}}